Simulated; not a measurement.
{"material": "ZrO2 with Ti on 12.5% of the cation sites, as a (001) film at -2% biaxial strain", "series": ["ZrO2 with n Ti on cation sites, in a cell of 32 formula units, as a (001) film at -2% strain: the number n changes", "Fluorite oxides with 4 Ti on cation sites, in a cell of 32 formula units, as a (001) film at -2% strain: the host changes", "ZrO2 with 4 X on cation sites, in a cell of 32 formula units, as a (001) film at -2% strain: the element X changes", "ZrO2 with 4 Ti on cation sites, in a cell of 32 formula units, as a (001) film: the strain changes"], "method": "Plane-wave PAW DFT in our DFT code, with static nuclei, in a neutral periodic cell of 32 formula units, Zr28Ti4O64. Structures were searched with the learned potential PET-MAD, which also proposed the steps, and relaxed on r²SCAN+rVV10's forces at the k-point (¼, ¼, ¼). Values in r²SCAN, PBEsol and LDA are each relaxed again in that functional, on its own lattice, and HSE06's are single points on the r²SCAN+rVV10 structures. Energies, gaps and charges are taken on four k-points that include Γ, after a search for lower electronic states, which also tries spin in the main method, and in the others if the gap is narrow. A gap is between the last filled and the first empty level there, a defect's included. The smooth cutoff is centred at 570 eV, or 510 eV in HSE06. The film is a bulk cell with no surfaces, whose plane is held at this strain from the same composition's stress-free polar phase (positive is tensile). It can stretch and shear out of that plane. The polar phase's long axis is a, its polar and spacer layers alternate along b, and its polar axis is c. Space groups are those of the pure oxides. Each phase was tested for a plateau by relaxing its atoms further, towards 0.001 eV/Å, and then its cell if they moved, and any fall of over 0.5 meV per formula unit was kept. The cations are in one fixed quasi-random arrangement. Coordinations are Hoppe's effective ones, with their weighted bond lengths. The search for the tetragonal phase leans against forms in which Hf and Zr lose their eighth bond, and of two searches for a sevenfold phase, one that keeps it whole is preferred to one that half collapses. Each rival phase is clamped to the same plane, in the lowest of the orientations that fit it best. The polar phase has the film's named orientation, and is listed again in its own lowest one, which is the fair match for its rivals. Lattices are in the first one's axes. The orientations that are tried follow the pure phase's shape and symmetry, so with dopants or vacancies an untried one can lie lower. The other methods keep the main one's orientations, which needn't be their lowest, as the functionals differ in how far they favour a denser one. A phase that wasn't found may last in an orientation that fits less well. Two cells' levels are lined up by the mean electrostatic potential at their O atoms. There is no vibrational, surface or interface energy.", "known_errors": ["The checks against measurements give mean differences, for r²SCAN+rVV10 unless another method is named. Our marks were set beforehand. A value's is in brackets, and changes between compositions or stresses have to be within 50% of their size, with 80% going the right way.", "The polar phase's lattice constants, against measured ones of HfO2 with Ce, Y or Zr and of ZrO2: 0.6% off on 16 values (mark 1%). This met our marks.", "The HSE06 gap, against a film of Hf0.5Zr0.5O2: 6% too high on 1 value (mark 10%). This met our marks.", "The tetragonal phase's energy over the monoclinic's at 0 K, against the heats of that change in hot HfO2 and ZrO2: 28% too high on 2 values (mark 30%); the change is 98% off. This missed our marks.", "Whether the dopants with which one lab found a high remanent polarisation (Y, La, Sr, Ba, Nd, Sm and Er) favour polar over monoclinic HfO2, at 6.25%, more than those with a low one (Al, Ga, In, Mg, Co and Ni): 42 of 42 pairs go the right way. This met our marks. The order within either group wasn't tested.", "Which way HfO2's phases move with more Y, Sr, Ba, Mg or Ce, against experiment: 5 of 6 go the right way. This met our marks. The wrong one is Mg's.", "Other dopants weren't checked, nor the effects of vacancies or strain.", "VASP's r²SCAN+rVV10 differs by 6% on 23 energies (of 36 meV per formula unit on average).", "In undoped crystals, on 33 energies (of 47 meV per formula unit on average), the differences from the RPA are 6% for r²SCAN+rVV10, 33% for r²SCAN, 13% for PBEsol, 35% for LDA and 50% for HSE06.", "A doped cell's stress-free phases are searched twice, the second time harder. So a lower form may remain.", "Another quasi-random arrangement of the dopants changed 84 energies between phases by 24% on average, and 28 meV per formula unit at most."], "energy_over_the_polar_phase_meV_per_formula_unit": {"monoclinic (P2₁/c)": {"r²SCAN+rVV10": -33.9, "r²SCAN": -46.4, "PBEsol": -50.0, "LDA": -37.4, "HSE06": -56.4, "methods_agree_on_the_sign": "yes"}, "antipolar orthorhombic (Pbca)": {"r²SCAN+rVV10": -25.7, "r²SCAN": -9.2, "PBEsol": -26.2, "LDA": -36.0, "HSE06": -14.6, "methods_agree_on_the_sign": "yes"}, "tetragonal (P4₂/nmc)": {"r²SCAN+rVV10": 14.0, "r²SCAN": 12.5, "PBEsol": 14.6, "LDA": 3.9, "HSE06": 6.9, "methods_agree_on_the_sign": "yes"}, "best-oriented polar": {"r²SCAN+rVV10": -14.1, "r²SCAN": -6.4, "PBEsol": -15.8, "LDA": -21.2, "HSE06": -16.7, "methods_agree_on_the_sign": "yes"}}, "lowest_of_these": {"r²SCAN+rVV10": "monoclinic", "r²SCAN": "monoclinic", "PBEsol": "monoclinic", "LDA": "monoclinic or antipolar (within 2 meV)", "HSE06": "monoclinic"}, "changes": {"from": "ZrO2 with Ti on 12.5% of the cation sites, as a (001) film at 0% biaxial strain", "the monoclinic (P2₁/c) phase's energy over that of the polar phase in the film's named orientation, in meV per formula unit": {"r²SCAN+rVV10": -2.0, "r²SCAN": -8.4, "PBEsol": 0.8, "LDA": 4.2, "HSE06": -7.3, "methods_agree_on_the_sign": "no"}, "the antipolar orthorhombic (Pbca) phase's energy over that of the polar phase in the film's named orientation, in meV per formula unit": {"r²SCAN+rVV10": -21.6, "r²SCAN": -16.3, "PBEsol": -22.6, "LDA": -27.3, "HSE06": -24.3, "methods_agree_on_the_sign": "yes"}, "the tetragonal (P4₂/nmc) phase's energy over that of the polar phase in the film's named orientation, in meV per formula unit": {"r²SCAN+rVV10": 6.0, "LDA": -6.4, "HSE06": 3.9, "methods_agree_on_the_sign": "no", "note": "The other case's record lists a doubt on this."}, "the best-oriented polar phase's energy over that of the polar phase in the film's named orientation, in meV per formula unit": {"r²SCAN+rVV10": -14.1, "r²SCAN": -6.4, "PBEsol": -15.8, "LDA": -21.2, "HSE06": -16.7, "methods_agree_on_the_sign": "yes"}, "the polar phase's gap, in eV": {"r²SCAN+rVV10": 0.02, "r²SCAN": -0.03, "PBEsol": 0.03, "LDA": 0.04, "HSE06": 0.02, "methods_agree_on_the_sign": "too close to tell"}, "the polar phase's last filled and first empty levels, in eV": {"HSE06": [0.04, 0.06]}}, "phases": {"polar orthorhombic (Pca2₁)": {"search": "PET-MAD relaxed 17 starts, of which 17 kept this phase, and r²SCAN+rVV10 refined 1.", "r²SCAN+rVV10": {"a_b_c_A": [5.155, 4.916, 5.112], "angles_deg": [90.3, 89.9, 90.0], "volume_per_cation_site_A3": 32.39, "by_element": {"Ti": {"coordination": 6.3, "bond_A": 2.018, "bader_charge_e": 2.35}, "Zr": {"bond_A": 2.127, "bader_charge_e": 2.69}, "O": {"coordination": 3.4, "bond_A": 2.108, "bader_charge_e": -1.32}}, "mean_anion_shifts_from_fluorite_A": {"tetragonal_along_a": 0.35, "polar_along_c": 0.305, "antipolar_along_c": 0.303}, "mean_stress_in_the_plane_GPa": -8.8, "rms_shift_from_the_pure_phase_A": 0.07}, "r²SCAN": {"a_b_c_A": [5.189, 4.929, 5.121], "angles_deg": [90.3, 89.9, 90.0]}, "PBEsol": {"a_b_c_A": [5.136, 4.907, 5.103], "angles_deg": [90.3, 89.9, 90.0]}, "LDA": {"a_b_c_A": [5.082, 4.872, 5.068], "angles_deg": [90.3, 90.0, 90.0]}, "gap_eV": {"r²SCAN+rVV10": 3.37, "r²SCAN": 3.35, "PBEsol": 2.98, "LDA": 3.0, "HSE06": 4.63}}, "monoclinic (P2₁/c)": {"search": "PET-MAD relaxed 18 starts, of which 18 kept this phase, and r²SCAN+rVV10 refined 2.", "r²SCAN+rVV10": {"a_b_c_A": [5.155, 4.916, 5.317], "angles_deg": [97.8, 89.9, 90.0], "volume_per_cation_site_A3": 33.38, "by_element": {"Ti": {"coordination": 6.0, "bond_A": 2.004, "bader_charge_e": 2.35}, "Zr": {"coordination": 6.7, "bond_A": 2.121, "bader_charge_e": 2.67}, "O": {"coordination": 3.3, "bond_A": 2.104, "bader_charge_e": -1.32}}, "mean_stress_in_the_plane_GPa": -8.2}, "r²SCAN": {"a_b_c_A": [5.189, 4.929, 5.339], "angles_deg": [98.0, 89.9, 90.0]}, "PBEsol": {"a_b_c_A": [5.136, 4.907, 5.328], "angles_deg": [98.2, 89.9, 90.0]}, "LDA": {"a_b_c_A": [5.082, 4.872, 5.282], "angles_deg": [98.2, 89.9, 90.0]}, "gap_eV": {"r²SCAN+rVV10": 3.5, "r²SCAN": 3.48, "PBEsol": 3.05, "LDA": 3.06, "HSE06": 4.72}, "last_filled_and_first_empty_levels'_shifts_from_the_polar_phase_eV": {"HSE06": [-0.08, 0.01]}}, "antipolar orthorhombic (Pbca)": {"search": "PET-MAD relaxed 18 starts, of which 18 kept this phase, and r²SCAN+rVV10 refined 2.", "r²SCAN+rVV10": {"a_b_c_A": [5.155, 4.916, 5.221], "volume_per_cation_site_A3": 33.08, "by_element": {"Ti": {"coordination": 6.3, "bond_A": 2.041, "bader_charge_e": 2.35}, "Zr": {"bond_A": 2.146, "bader_charge_e": 2.69}, "O": {"coordination": 3.4, "bond_A": 2.126, "bader_charge_e": -1.32}}, "mean_stress_in_the_plane_GPa": 1.5}, "r²SCAN": {"a_b_c_A": [5.189, 4.929, 5.225]}, "PBEsol": {"a_b_c_A": [5.136, 4.907, 5.212]}, "LDA": {"a_b_c_A": [5.082, 4.872, 5.177]}, "gap_eV": {"r²SCAN+rVV10": 3.3, "r²SCAN": 3.28, "PBEsol": 2.92, "LDA": 2.95, "HSE06": 4.55}, "last_filled_and_first_empty_levels'_shifts_from_the_polar_phase_eV": {"HSE06": [-0.11, -0.19]}}, "tetragonal (P4₂/nmc)": {"search": "PET-MAD relaxed 18 starts, of which 18 kept this phase, and r²SCAN+rVV10 refined 2.", "r²SCAN+rVV10": {"a_b_c_A": [5.155, 4.916, 5.126], "angles_deg": [90.2, 89.6, 90.0], "volume_per_cation_site_A3": 32.48, "by_element": {"Ti": {"coordination": 4.9, "bond_A": 1.913, "bader_charge_e": 2.34}, "Zr": {"coordination": 6.7, "bond_A": 2.133, "bader_charge_e": 2.69}, "O": {"coordination": 3.2, "bond_A": 2.099, "bader_charge_e": -1.33}}, "mean_stress_in_the_plane_GPa": -9.3, "rms_shift_from_the_pure_phase_A": 0.2, "share_of_Hf_and_Zr_with_eight_bonds_of_those_that_vacancies_allow": 0.86}, "r²SCAN": {"a_b_c_A": [5.189, 4.929, 5.14], "angles_deg": [90.5, 89.7, 90.0]}, "PBEsol": {"a_b_c_A": [5.136, 4.907, 5.115], "angles_deg": [90.2, 89.6, 90.0]}, "LDA": {"a_b_c_A": [5.082, 4.872, 5.062], "angles_deg": [90.3, 89.6, 90.0]}, "gap_eV": {"r²SCAN+rVV10": 3.54, "r²SCAN": 3.58, "PBEsol": 3.12, "LDA": 2.95, "HSE06": 4.83}, "last_filled_and_first_empty_levels'_shifts_from_the_polar_phase_eV": {"HSE06": [-0.1, 0.09]}}, "best-oriented polar": {"search": "PET-MAD relaxed 19 starts, of which 19 kept this phase, and r²SCAN+rVV10 refined 1.", "r²SCAN+rVV10": {"a_b_c_A": [5.155, 4.916, 5.279], "angles_deg": [90.1, 89.7, 90.0], "volume_per_cation_site_A3": 33.44, "by_element": {"Ti": {"coordination": 5.7, "bond_A": 1.996, "bader_charge_e": 2.35}, "Zr": {"coordination": 6.6, "bond_A": 2.139, "bader_charge_e": 2.69}, "O": {"coordination": 3.3, "bond_A": 2.115, "bader_charge_e": -1.32}}, "mean_stress_in_the_plane_GPa": 0.2}, "r²SCAN": {"a_b_c_A": [5.189, 4.929, 5.315], "angles_deg": [90.1, 89.7, 90.0]}, "PBEsol": {"a_b_c_A": [5.136, 4.907, 5.26], "angles_deg": [90.1, 89.7, 90.0]}, "LDA": {"a_b_c_A": [5.082, 4.872, 5.205], "angles_deg": [90.1, 89.9, 90.0]}, "gap_eV": {"r²SCAN+rVV10": 3.36, "r²SCAN": 3.39, "PBEsol": 2.97, "LDA": 2.97, "HSE06": 4.63}, "last_filled_and_first_empty_levels'_shifts_from_the_polar_phase_eV": {"HSE06": [-0.05, -0.05]}}, "non-polar orthorhombic (Pbcn)": {"not_found": "It wasn't found without stress, so it wasn't tried as a film."}}, "r²SCAN+rVV10_structure_of_the_polar_phase": {"cell_A": [[10.31, 0.0, 0.0], [0.0, 9.833, 0.0], [0.014, -0.047, 10.224]], "fractional_positions": {"Ti": "0.0186 0.0075 0.0008; 0.2319 0.5094 0.2496; 0.5197 0.5069 0.5020; 0.4829 0.7395 0.7446", "Zr": "0.0168 0.0090 0.4999; 0.9851 0.2395 0.2483; 0.9849 0.2393 0.7519; 0.0181 0.5113 0.0024; 0.0166 0.5089 0.4965; 0.9869 0.7420 0.2502; 0.9847 0.7398 0.7488; 0.2337 0.0109 0.2492; 0.2351 0.0048 0.7537; 0.2628 0.2425 0.0010; 0.2649 0.2451 0.5028; 0.2362 0.5116 0.7472; 0.2681 0.7408 0.9974; 0.2687 0.7345 0.4962; 0.5128 0.0083 0.0030; 0.5137 0.0079 0.5001; 0.4851 0.2472 0.2534; 0.4845 0.2414 0.7510; 0.5154 0.5139 0.9953; 0.4808 0.7355 0.2490; 0.7339 0.0099 0.2488; 0.7341 0.0073 0.7540; 0.7671 0.2393 0.9991; 0.7647 0.2408 0.5031; 0.7328 0.5099 0.2508; 0.7309 0.5130 0.7479; 0.7662 0.7439 0.0014; 0.7623 0.7384 0.5005", "O": "0.1308 0.1473 0.1254; 0.1183 0.1474 0.3766; 0.1337 0.1451 0.6279; 0.1137 0.1414 0.8806; 0.0689 0.4162 0.1883; 0.1873 0.4136 0.4266; 0.0658 0.4110 0.6793; 0.1855 0.4134 0.9294; 0.1373 0.6435 0.1285; 0.1202 0.6440 0.3723; 0.1318 0.6466 0.6236; 0.1191 0.6497 0.8757; 0.0628 0.9149 0.1766; 0.1853 0.9092 0.4294; 0.0670 0.9105 0.6828; 0.1812 0.9166 0.9408; 0.3813 0.1125 0.1290; 0.3681 0.1095 0.3786; 0.3820 0.0996 0.6290; 0.3660 0.1051 0.8785; 0.3109 0.3508 0.1924; 0.4400 0.3491 0.4441; 0.3135 0.3358 0.6870; 0.4346 0.3391 0.9350; 0.3780 0.6014 0.1221; 0.3635 0.5966 0.3675; 0.3902 0.6007 0.6179; 0.3720 0.6057 0.8679; 0.3172 0.8420 0.1771; 0.4330 0.8371 0.4293; 0.3188 0.8279 0.6887; 0.4359 0.8382 0.9246; 0.6319 0.1492 0.1275; 0.6170 0.1490 0.3779; 0.6306 0.1393 0.6281; 0.6168 0.1465 0.8772; 0.5646 0.4147 0.1811; 0.6822 0.4162 0.4393; 0.5638 0.4116 0.6747; 0.6849 0.4150 0.9305; 0.6312 0.6484 0.1239; 0.6112 0.6406 0.3787; 0.6256 0.6466 0.6243; 0.6148 0.6550 0.8687; 0.5624 0.9128 0.1856; 0.6845 0.9124 0.4356; 0.5611 0.8982 0.6889; 0.6869 0.9170 0.9405; 0.8863 0.0985 0.1196; 0.8683 0.1027 0.3744; 0.8814 0.1016 0.6260; 0.8701 0.1017 0.8762; 0.8151 0.3363 0.1847; 0.9334 0.3365 0.4342; 0.8129 0.3357 0.6878; 0.9362 0.3395 0.9357; 0.8823 0.6040 0.1260; 0.8672 0.6033 0.3750; 0.8804 0.6016 0.6247; 0.8690 0.6089 0.8763; 0.8125 0.8347 0.1890; 0.9359 0.8353 0.4363; 0.8136 0.8349 0.6872; 0.9393 0.8506 0.9399"}}, "run_times": ["one phase's search with PET-MAD, and its r²SCAN+rVV10 relaxations in our DFT code, 5 runs (96 atoms): 193 to 530 s each on 4 vCPUs (AMD EPYC).", "one phase's search with PET-MAD, and its r²SCAN+rVV10 relaxations in our DFT code, 5 runs (96 atoms): 140 to 430 s each on 8 vCPUs (AMD EPYC, Intel Xeon).", "tighter r²SCAN+rVV10 relaxations of the phases in our DFT code, 6 runs (96 atoms): 39 to 77 s each on 8 vCPUs (AMD EPYC, AMD EPYC 9755).", "one phase's r²SCAN+rVV10 relaxations in our DFT code as a clamped film, with starts and steps from PET-MAD, 5 runs (96 atoms): 105 to 359 s each on 8 vCPUs (AMD EPYC, AMD EPYC 9755, Intel Xeon).", "r²SCAN+rVV10 single points in our DFT code, with a search for lower electronic states and Bader charges (96 atoms): 1,326 s on 8 vCPUs (AMD EPYC 9755).", "the phases, bands and saddle relaxed again in r²SCAN, in our DFT code, with steps from PET-MAD (96 atoms): 2,110 s on 8 vCPUs (AMD EPYC 9755).", "tighter r²SCAN relaxations of the phases in our DFT code (96 atoms): 236 s on 8 vCPUs (AMD EPYC 9755).", "r²SCAN single points in our DFT code, with a search for lower electronic states (96 atoms): 664 s on 8 vCPUs (AMD EPYC 9755).", "the phases, bands and saddle relaxed again in PBEsol, in our DFT code, with steps from PET-MAD (96 atoms): 924 s on 8 vCPUs (AMD EPYC 9755).", "tighter PBEsol relaxations of the phases in our DFT code (96 atoms): 174 s on 8 vCPUs (AMD EPYC 9755).", "PBEsol single points in our DFT code, with a search for lower electronic states (96 atoms): 180 s on 8 vCPUs (AMD EPYC 9755).", "the phases, bands and saddle relaxed again in LDA, in our DFT code, with steps from PET-MAD (96 atoms): 1,275 s on 8 vCPUs (AMD EPYC 9755).", "tighter LDA relaxations of the phases in our DFT code (96 atoms): 179 s on 8 vCPUs (AMD EPYC 9755).", "LDA single points in our DFT code, with a search for lower electronic states (96 atoms): 187 s on 8 vCPUs (AMD EPYC 9755).", "HSE06 single points in our DFT code, with a search for lower electronic states (96 atoms): 60 s on one H100."]}